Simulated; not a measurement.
{"pair": "Be–Hg", "atomic_numbers": [4, 80], "series": ["Short-range repulsion between Be and another atom", "Short-range repulsion between Hg and another atom"], "about": "The energy of two neutral atoms as they're pushed together, over that of the separate atoms in the same method. It sets how an ion scatters and slows in plasma etching, sputtering and implantation. Each value is that of the lowest electronic state found with the nuclei at rest. A real collision can be too fast to stay in that state, and can eject electrons, and in a solid the neighbours change the last few eV.", "method": "All-electron calculations in PySCF, spin-unrestricted, with scalar relativity (spin-free X2C), Gaussian nuclei, density fitting and no spin–orbit coupling. The basis is Dyall's uncontracted all-electron triple-zeta one, to which we added even-tempered diffuse functions, and d and f functions in its gaps. It has no counterpoise correction. Of the functionals, r²SCAN is the main one, and only ωB97M-V has a term for dispersion.", "search": "At each distance r²SCAN searched the spins and the numbers of filled σ, π, δ and φ orbitals, in the like double-zeta basis, with real orbitals and the symmetry C2v. It moved one electron at a time, tried the neighbouring distances' configurations and orbitals, and tried opposite spins on the two atoms. The other methods ranked up to twelve of its configurations within 2 eV of its lowest, in that basis. Its own lowest few and each of theirs were then run in the triple-zeta basis, where each method gives its lowest. They all start from r²SCAN's orbitals, so they can miss a state that it puts higher or lacks, as where Hartree–Fock would part the two spins further, or slide into another of the same symmetry. No solution's stability was tested, so one may be a saddle point, and too high. For each free atom, up to eight within 2 eV were run in every method. A d-block atom was also run from every high-spin filling of its s and d orbitals, and of their hybrids. Under about 100 eV, Hartree–Fock then made a like search of its own for the pair, and gives the lower of its two results. MP2 and CCSD(T) weren't run on that search's states.", "correlated_methods": "CCSD(T) is unrestricted MP2 in the triple-zeta basis, plus the difference between CCSD(T) and MP2 in the double-zeta one, without its highest empty orbitals. For the pair it's the lowest over the configurations that are lowest in r²SCAN, ωB97M-V or MP2. A run with an amplitude over 0.6 has broken down, and isn't counted, for the pair or for an atom. CCSD(T) also needs the same Hartree–Fock determinant in both bases. So under 100 eV it isn't given where a jump in the difference between their MP2 correlation energies suggests otherwise, as at about 0.2% of points. MP2 and CCSD(T) correlate the outer 14 of the 84 electrons, and are given only at distances where a gap still lies between those and the rest. In MP2 tests of four heavy pairs that freeze shallow shells, that raised the repulsion by up to 4% at 20 to 110 eV, and by up to 16% at a few eV.", "formulas": "ZBL, Kr–C and Molière aren't calculations of this pair. They're the general screened Coulomb formulas that simulators of sputtering and implantation use, with the last two on Firsov's screening length, as in SDTrimSP's manual (Mutzke et al., report IPP 2019-02).", "numerical_checks": "A sample of 89 pairs was searched again, about twice as widely. Atoms with open d shells are the hardest to search, and there is one such atom in 39 of those pairs, and two in 14. Of the sample's 1845 distances, the second search was over 0.05 eV lower at 5 (at worst by 0.08 eV, for Mg–La at 2.2 Å, or 4% of its energy of 2.11 eV), and the first at 4 (at worst by 0.12 eV, for Br–Zr at 2 Å, or 7.1% of its energy of -1.67 eV). At 24 test geometries of 12 pairs, a much finer grid, exact integrals on the same density, and dropping fewer nearly dependent functions each moved r²SCAN's repulsion by at most 0.004 eV, and at most 0.7%.", "lab_check": "This sort of pair hasn't been checked against measurements, which we have only for pairs of noble gases. Pairs of noble gases missed our check against 26 curves of 14 pairs, which were fitted to the scattering of fast beams between 1954 and 1974, and mostly come from one review (Leonas, Sov. Phys. Usp. 15, 266 (1973)). At the middles of those curves, from 0.4 to 78 eV, r²SCAN's closest approach is off by a mean 5.4% (the mark was 5%, the signed mean is +3.7% and the worst 13%), CCSD(T)'s by 5.4% and the ZBL formula's by 9.7%. In its changes between pairs, of a mean 0.61 Å, r²SCAN is off by 21% (the mark was a third), with the right sign in 219 of the 222 over 0.1 Å.", "free_atoms_in_r²SCAN": {"Be": {"spin": 0, "highest_filled_level_eV": -5.75}, "Hg": {"spin": 0, "highest_filled_level_eV": -7.01}}, "energies_eV": [{"distance_Å": 0.15, "r²SCAN": 9241.3, "LDA": 9237.7, "PBE0": 9239.8, "ωB97M-V": 9240.4, "Hartree–Fock": 9238.1, "MP2": 9239.5, "CCSD(T)": 9239.6, "ZBL": 10333.8, "Kr–C": 9609.6, "Molière": 9239.4}, {"distance_Å": 0.2, "r²SCAN": 5122.8, "LDA": 5120.3, "PBE0": 5122.1, "ωB97M-V": 5122.6, "Hartree–Fock": 5120.1, "MP2": 5121.6, "CCSD(T)": 5121.6, "ZBL": 5895.5, "Kr–C": 5445.9, "Molière": 5303.5}, {"distance_Å": 0.25, "r²SCAN": 3161.6, "LDA": 3158.7, "PBE0": 3161.3, "ωB97M-V": 3162.1, "Hartree–Fock": 3160.8, "ZBL": 3655.3, "Kr–C": 3369.6, "Molière": 3362.0}, {"distance_Å": 0.3, "r²SCAN": 2087.9, "LDA": 2084.6, "PBE0": 2088.0, "ωB97M-V": 2088.8, "Hartree–Fock": 2089.1, "MP2": 2090.7, "CCSD(T)": 2090.7, "ZBL": 2397.4, "Kr–C": 2206.8, "Molière": 2276.8}, {"distance_Å": 0.35, "r²SCAN": 1428.3, "LDA": 1425.1, "PBE0": 1428.4, "ωB97M-V": 1429.1, "Hartree–Fock": 1429.8, "MP2": 1431.4, "CCSD(T)": 1431.4, "ZBL": 1639.2, "Kr–C": 1504.8, "Molière": 1613.8}, {"distance_Å": 0.4, "r²SCAN": 1002.3, "LDA": 999.5, "PBE0": 1002.5, "ωB97M-V": 1002.9, "Hartree–Fock": 1003.5, "MP2": 1005.1, "CCSD(T)": 1005.1, "ZBL": 1157.8, "Kr–C": 1058.1, "Molière": 1181.3}, {"distance_Å": 0.45, "r²SCAN": 722.0, "LDA": 719.5, "PBE0": 722.2, "ωB97M-V": 722.6, "Hartree–Fock": 722.9, "MP2": 724.6, "CCSD(T)": 724.5, "ZBL": 839.6, "Kr–C": 762.6, "Molière": 885.1}, {"distance_Å": 0.5, "r²SCAN": 533.6, "LDA": 531.1, "PBE0": 533.8, "ωB97M-V": 534.1, "Hartree–Fock": 534.5, "MP2": 536.1, "CCSD(T)": 536.0, "ZBL": 622.1, "Kr–C": 561.0, "Molière": 674.7}, {"distance_Å": 0.6, "r²SCAN": 310.1, "LDA": 307.5, "PBE0": 310.2, "ωB97M-V": 310.6, "Hartree–Fock": 311.4, "MP2": 312.8, "CCSD(T)": 312.7, "ZBL": 359.5, "Kr–C": 318.9, "Molière": 406.7}, {"distance_Å": 0.7, "r²SCAN": 190.0, "LDA": 187.4, "PBE0": 190.1, "ωB97M-V": 190.5, "Hartree–Fock": 191.7, "MP2": 192.6, "CCSD(T)": 192.6, "ZBL": 218.8, "Kr–C": 190.9, "Molière": 253.4}, {"distance_Å": 0.8, "r²SCAN": 117.9, "LDA": 116.0, "PBE0": 118.0, "ωB97M-V": 118.3, "Hartree–Fock": 119.5, "MP2": 119.5, "CCSD(T)": 119.9, "ZBL": 138.4, "Kr–C": 118.8, "Molière": 161.5}, {"distance_Å": 0.9, "r²SCAN": 73.92, "LDA": 72.5, "PBE0": 74.07, "ωB97M-V": 74.3, "Hartree–Fock": 75.05, "MP2": 75.01, "CCSD(T)": 75.25, "ZBL": 90.17, "Kr–C": 76.14, "Molière": 104.6}, {"distance_Å": 1.0, "r²SCAN": 47.39, "LDA": 46.32, "PBE0": 47.61, "ωB97M-V": 47.8, "Hartree–Fock": 48.38, "MP2": 48.23, "CCSD(T)": 48.5, "ZBL": 60.18, "Kr–C": 49.91, "Molière": 68.67}, {"distance_Å": 1.1, "r²SCAN": 31.06, "LDA": 30.23, "PBE0": 31.33, "ωB97M-V": 31.55, "Hartree–Fock": 32.04, "MP2": 31.77, "CCSD(T)": 32.08, "ZBL": 40.99, "Kr–C": 33.3, "Molière": 45.53}, {"distance_Å": 1.2, "r²SCAN": 20.7, "LDA": 20.04, "PBE0": 21.02, "ωB97M-V": 21.25, "Hartree–Fock": 21.71, "MP2": 21.34, "CCSD(T)": 21.66, "ZBL": 28.41, "Kr–C": 22.51, "Molière": 30.44}, {"distance_Å": 1.3, "r²SCAN": 13.94, "LDA": 13.37, "PBE0": 14.29, "ωB97M-V": 14.51, "Hartree–Fock": 14.98, "MP2": 14.54, "CCSD(T)": 14.83, "ZBL": 20.0, "Kr–C": 15.38, "Molière": 20.49}, {"distance_Å": 1.4, "r²SCAN": 9.44, "LDA": 8.894, "PBE0": 9.809, "ωB97M-V": 9.989, "Hartree–Fock": 10.48, "MP2": 9.953, "CCSD(T)": 10.23, "ZBL": 14.29, "Kr–C": 10.6, "Molière": 13.88}, {"distance_Å": 1.5, "r²SCAN": 6.419, "LDA": 5.853, "PBE0": 6.735, "ωB97M-V": 6.894, "Hartree–Fock": 7.416, "MP2": 6.803, "CCSD(T)": 7.078, "ZBL": 10.34, "Kr–C": 7.357, "Molière": 9.446}, {"distance_Å": 1.6, "r²SCAN": 4.35, "LDA": 3.77, "PBE0": 4.586, "ωB97M-V": 4.757, "Hartree–Fock": 5.324, "MP2": 4.634, "CCSD(T)": 4.896, "ZBL": 7.576, "Kr–C": 5.134, "Molière": 6.458}, {"distance_Å": 1.8, "r²SCAN": 1.842, "LDA": 1.371, "PBE0": 2.059, "ωB97M-V": 2.239, "Hartree–Fock": 2.865, "MP2": 2.105, "CCSD(T)": 2.322, "ZBL": 4.204, "Kr–C": 2.535, "Molière": 3.053}, {"distance_Å": 2.0, "r²SCAN": 0.664, "LDA": 0.279, "PBE0": 0.848, "ωB97M-V": 1.022, "Hartree–Fock": 1.465, "MP2": 0.915, "CCSD(T)": 1.082, "ZBL": 2.424, "Kr–C": 1.269, "Molière": 1.462}, {"distance_Å": 2.2, "r²SCAN": 0.134, "LDA": -0.182, "PBE0": 0.284, "ωB97M-V": 0.443, "Hartree–Fock": 0.793, "MP2": 0.372, "CCSD(T)": 0.498, "ZBL": 1.443, "Kr–C": 0.642, "Molière": 0.707}, {"distance_Å": 2.4, "r²SCAN": -0.082, "LDA": -0.343, "PBE0": 0.034, "ωB97M-V": 0.172, "Hartree–Fock": 0.485, "MP2": 0.132, "CCSD(T)": 0.23, "ZBL": 0.881, "Kr–C": 0.328, "Molière": 0.345}, {"distance_Å": 2.6, "r²SCAN": -0.153, "LDA": -0.37, "PBE0": -0.066, "ωB97M-V": 0.048, "Hartree–Fock": 0.338, "MP2": 0.027, "CCSD(T)": 0.106, "ZBL": 0.55, "Kr–C": 0.169, "Molière": 0.169}], "closest_approach": {"about": "The turning point of a head-on collision with that energy in the centre-of-mass frame, by interpolating each method's energies.", "values": [{"energy_eV": 1, "distance_Å": {"r²SCAN": 1.925, "LDA": 1.852, "PBE0": 1.965, "ωB97M-V": 2.006, "Hartree–Fock": 2.12, "MP2": 1.979, "CCSD(T)": 2.02, "ZBL": 2.348, "Kr–C": 2.07, "Molière": 2.104}, "formulas'_errors_in_%_of_r²SCAN's_distance": {"ZBL": 22.0, "Kr–C": 7.5, "Molière": 9.3}, "of_the_methods_but_Hartree–Fock": {"spread_in_%_of_r²SCAN's_distance": 8.8, "against_ZBL": "all stop the atoms closer together"}}, {"energy_eV": 3, "distance_Å": {"r²SCAN": 1.689, "LDA": 1.649, "PBE0": 1.707, "ωB97M-V": 1.723, "Hartree–Fock": 1.786, "MP2": 1.711, "CCSD(T)": 1.732, "ZBL": 1.921, "Kr–C": 1.752, "Molière": 1.805}, "formulas'_errors_in_%_of_r²SCAN's_distance": {"ZBL": 13.7, "Kr–C": 3.7, "Molière": 6.8}, "of_the_methods_but_Hartree–Fock": {"spread_in_%_of_r²SCAN's_distance": 4.9, "against_ZBL": "all stop the atoms closer together"}}, {"energy_eV": 10, "distance_Å": {"r²SCAN": 1.385, "LDA": 1.371, "PBE0": 1.395, "ωB97M-V": 1.4, "Hartree–Fock": 1.413, "MP2": 1.399, "CCSD(T)": 1.406, "ZBL": 1.511, "Kr–C": 1.416, "Molière": 1.485}, "formulas'_errors_in_%_of_r²SCAN's_distance": {"ZBL": 9.1, "Kr–C": 2.2, "Molière": 7.2}, "of_the_methods_but_Hartree–Fock": {"spread_in_%_of_r²SCAN's_distance": 2.5, "against_ZBL": "all stop the atoms closer together"}}, {"energy_eV": 30, "distance_Å": {"r²SCAN": 1.108, "LDA": 1.102, "PBE0": 1.111, "ωB97M-V": 1.113, "Hartree–Fock": 1.117, "MP2": 1.114, "CCSD(T)": 1.117, "ZBL": 1.185, "Kr–C": 1.126, "Molière": 1.204}, "formulas'_errors_in_%_of_r²SCAN's_distance": {"ZBL": 6.9, "Kr–C": 1.6, "Molière": 8.6}, "of_the_methods_but_Hartree–Fock": {"spread_in_%_of_r²SCAN's_distance": 1.3, "against_ZBL": "all stop the atoms closer together"}}, {"energy_eV": 100, "distance_Å": {"r²SCAN": 0.835, "LDA": 0.831, "PBE0": 0.835, "ωB97M-V": 0.836, "Hartree–Fock": 0.838, "MP2": 0.838, "CCSD(T)": 0.839, "ZBL": 0.875, "Kr–C": 0.838, "Molière": 0.911}, "formulas'_errors_in_%_of_r²SCAN's_distance": {"ZBL": 4.8, "Kr–C": 0.4, "Molière": 9.1}, "of_the_methods_but_Hartree–Fock": {"spread_in_%_of_r²SCAN's_distance": 0.9, "against_ZBL": "all stop the atoms closer together"}}, {"energy_eV": 300, "distance_Å": {"r²SCAN": 0.606, "LDA": 0.605, "PBE0": 0.607, "ωB97M-V": 0.607, "Hartree–Fock": 0.607, "MP2": 0.608, "CCSD(T)": 0.608, "ZBL": 0.635, "Kr–C": 0.611, "Molière": 0.664}, "formulas'_errors_in_%_of_r²SCAN's_distance": {"ZBL": 4.8, "Kr–C": 0.8, "Molière": 9.4}, "of_the_methods_but_Hartree–Fock": {"spread_in_%_of_r²SCAN's_distance": 0.6, "against_ZBL": "all stop the atoms closer together"}}, {"energy_eV": 1000, "distance_Å": {"r²SCAN": 0.4003, "LDA": 0.3999, "PBE0": 0.4004, "ωB97M-V": 0.4004, "Hartree–Fock": 0.4005, "MP2": 0.4007, "CCSD(T)": 0.4007, "ZBL": 0.4223, "Kr–C": 0.4084, "Molière": 0.4284}, "formulas'_errors_in_%_of_r²SCAN's_distance": {"ZBL": 5.5, "Kr–C": 2.0, "Molière": 7.0}, "of_the_methods_but_Hartree–Fock": {"spread_in_%_of_r²SCAN's_distance": 0.2, "against_ZBL": "all stop the atoms closer together"}}, {"energy_eV": 3000, "distance_Å": {"r²SCAN": 0.256, "LDA": 0.2559, "PBE0": 0.256, "ωB97M-V": 0.256, "Hartree–Fock": 0.256, "MP2": 0.2561, "CCSD(T)": 0.2561, "ZBL": 0.2727, "Kr–C": 0.2632, "Molière": 0.2639}, "formulas'_errors_in_%_of_r²SCAN's_distance": {"ZBL": 6.5, "Kr–C": 2.8, "Molière": 3.1}, "of_the_methods_but_Hartree–Fock": {"spread_in_%_of_r²SCAN's_distance": 0.1, "against_ZBL": "all stop the atoms closer together"}}]}, "momentum_transfer_cross_section": {"about": "The classical scattering integral of 1 − cos θ over the impact area, at that energy in the centre-of-mass frame, by our own quadrature. A calculated curve counts only where it's positive, so the pair's attraction is left out. The nuclear stopping is the energy that the moving atom loses to one at rest, integrated over the impact area, and so is that area times half its loss in a head-on collision. It's for the elements' mean masses, and leaves out electronic stopping.", "values": [{"energy_eV": 100, "area_Å²": {"r²SCAN": 2.63, "LDA": 2.6, "PBE0": 2.63, "ωB97M-V": 2.63, "Hartree–Fock": 2.64, "MP2": 2.64, "CCSD(T)": 2.65, "ZBL": 2.92, "Kr–C": 2.67, "Molière": 3.12}, "formulas'_errors_in_%_of_r²SCAN's_area": {"ZBL": 11.1, "Kr–C": 1.7, "Molière": 18.9}, "nuclear_stopping": {"Be on Hg": {"energy_in_the_laboratory_eV": 104, "eV_Å²": {"r²SCAN": 22.6, "ZBL": 25.1}}, "Hg on Be": {"energy_in_the_laboratory_eV": 2326, "eV_Å²": {"r²SCAN": 502.0, "ZBL": 558.0}}}}, {"energy_eV": 300, "area_Å²": {"r²SCAN": 1.47, "LDA": 1.46, "PBE0": 1.47, "ωB97M-V": 1.47, "Hartree–Fock": 1.47, "MP2": 1.48, "CCSD(T)": 1.48, "ZBL": 1.6, "Kr–C": 1.47, "Molière": 1.75}, "formulas'_errors_in_%_of_r²SCAN's_area": {"ZBL": 8.8, "Kr–C": 0.5, "Molière": 19.2}, "nuclear_stopping": {"Be on Hg": {"energy_in_the_laboratory_eV": 313, "eV_Å²": {"r²SCAN": 37.9, "ZBL": 41.2}}, "Hg on Be": {"energy_in_the_laboratory_eV": 6977, "eV_Å²": {"r²SCAN": 843.0, "ZBL": 917.0}}}}, {"energy_eV": 1000, "area_Å²": {"r²SCAN": 0.671, "LDA": 0.669, "PBE0": 0.671, "ωB97M-V": 0.671, "Hartree–Fock": 0.672, "MP2": 0.673, "CCSD(T)": 0.673, "ZBL": 0.743, "Kr–C": 0.693, "Molière": 0.792}, "formulas'_errors_in_%_of_r²SCAN's_area": {"ZBL": 10.7, "Kr–C": 3.2, "Molière": 18.0}, "nuclear_stopping": {"Be on Hg": {"energy_in_the_laboratory_eV": 1045, "eV_Å²": {"r²SCAN": 57.7, "ZBL": 63.9}}, "Hg on Be": {"energy_in_the_laboratory_eV": 23258, "eV_Å²": {"r²SCAN": 1280.0, "ZBL": 1420.0}}}}, {"energy_eV": 3000, "area_Å²": {"r²SCAN": 0.295, "LDA": 0.294, "PBE0": 0.295, "ωB97M-V": 0.295, "Hartree–Fock": 0.295, "MP2": 0.295, "CCSD(T)": 0.295, "ZBL": 0.33, "Kr–C": 0.308, "Molière": 0.325}, "formulas'_errors_in_%_of_r²SCAN's_area": {"ZBL": 11.9, "Kr–C": 4.6, "Molière": 10.3}, "nuclear_stopping": {"Be on Hg": {"energy_in_the_laboratory_eV": 3135, "eV_Å²": {"r²SCAN": 76.0, "ZBL": 85.1}}, "Hg on Be": {"energy_in_the_laboratory_eV": 69774, "eV_Å²": {"r²SCAN": 1690.0, "ZBL": 1890.0}}}}]}, "electronic_states": {"about": "In r²SCAN. The screening is the energy as a share of the bare nuclei's repulsion. The spin is the excess of electrons with one spin over those with the other, or 2S. Where S² is well over S(S + 1), the determinant mixes several spin states, and its spin needn't be the true ground state's. Other methods' spins are given where their lowest configuration's differs. A dipole is positive if the second atom's end is. The next configuration's energy is over the lowest's, and is given only where one that was run lies within 1 eV. It has to differ in its numbers of σ, π, δ or φ electrons, or of doubly filled orbitals.", "values": [{"distance_Å": 0.15, "screening": 0.301, "electrons": "30 σ, 34 π, 16 δ, 4 φ", "spin": 2, "S²": 2.01, "highest_filled_level_eV": -5.83, "dipole_D": -0.36, "starts_tried": 9}, {"distance_Å": 0.2, "screening": 0.222, "electrons": "30 σ, 34 π, 16 δ, 4 φ", "spin": 2, "S²": 2.01, "highest_filled_level_eV": -5.91, "dipole_D": -0.51, "starts_tried": 10}, {"distance_Å": 0.25, "screening": 0.172, "electrons": "30 σ, 34 π, 16 δ, 4 φ", "spin": 2, "S²": 2.01, "highest_filled_level_eV": -5.97, "dipole_D": -0.78, "starts_tried": 10}, {"distance_Å": 0.3, "screening": 0.136, "electrons": "30 σ, 34 π, 16 δ, 4 φ", "spin": 2, "S²": 2.01, "highest_filled_level_eV": -5.81, "dipole_D": -1.08, "starts_tried": 10}, {"distance_Å": 0.35, "screening": 0.108, "electrons": "30 σ, 34 π, 16 δ, 4 φ", "spin": 2, "S²": 2.01, "highest_filled_level_eV": -5.53, "dipole_D": -1.17, "starts_tried": 10}, {"distance_Å": 0.4, "screening": 0.087, "electrons": "30 σ, 34 π, 16 δ, 4 φ", "spin": 2, "S²": 2.01, "highest_filled_level_eV": -5.35, "dipole_D": -1.08, "starts_tried": 10}, {"distance_Å": 0.45, "screening": 0.0705, "electrons": "30 σ, 34 π, 16 δ, 4 φ", "spin": 2, "S²": 2.01, "highest_filled_level_eV": -5.29, "dipole_D": -1.0, "starts_tried": 10}, {"distance_Å": 0.5, "screening": 0.0579, "electrons": "30 σ, 34 π, 16 δ, 4 φ", "spin": 2, "S²": 2.01, "highest_filled_level_eV": -5.28, "dipole_D": -0.98, "starts_tried": 11}, {"distance_Å": 0.6, "screening": 0.0404, "electrons": "30 σ, 34 π, 16 δ, 4 φ", "spin": 2, "S²": 2.02, "highest_filled_level_eV": -5.31, "dipole_D": -1.35, "starts_tried": 12}, {"distance_Å": 0.7, "screening": 0.0289, "electrons": "30 σ, 34 π, 16 δ, 4 φ", "spin": 2, "S²": 2.11, "highest_filled_level_eV": -5.23, "dipole_D": -2.5, "next_configuration_eV": 0.88, "starts_tried": 16}, {"distance_Å": 0.8, "screening": 0.0205, "electrons": "31 σ, 33 π, 16 δ, 4 φ", "spin": 2, "S²": 2.01, "highest_filled_level_eV": -4.4, "dipole_D": -1.17, "next_configuration_eV": 0.52, "starts_tried": 15}, {"distance_Å": 0.9, "screening": 0.0144, "electrons": "31 σ, 33 π, 16 δ, 4 φ", "spin": 2, "S²": 2.01, "highest_filled_level_eV": -4.16, "dipole_D": -0.3, "spin_in_other_methods": {"ωB97M-V": 0, "CCSD(T)": 0}, "next_configuration_eV": 0.28, "starts_tried": 11}, {"distance_Å": 1.0, "screening": 0.0103, "electrons": "31 σ, 33 π, 16 δ, 4 φ", "spin": 2, "S²": 2.01, "highest_filled_level_eV": -4.08, "dipole_D": 0.17, "spin_in_other_methods": {"ωB97M-V": 0, "CCSD(T)": 0}, "next_configuration_eV": 0.27, "starts_tried": 11}, {"distance_Å": 1.1, "screening": 0.00741, "electrons": "31 σ, 33 π, 16 δ, 4 φ", "spin": 2, "S²": 2.01, "highest_filled_level_eV": -4.04, "dipole_D": 0.46, "spin_in_other_methods": {"ωB97M-V": 0, "CCSD(T)": 0}, "next_configuration_eV": 0.29, "starts_tried": 11}, {"distance_Å": 1.2, "screening": 0.00539, "electrons": "31 σ, 33 π, 16 δ, 4 φ", "spin": 2, "S²": 2.01, "highest_filled_level_eV": -4.01, "dipole_D": 0.66, "spin_in_other_methods": {"LDA": 0, "ωB97M-V": 0, "CCSD(T)": 0}, "next_configuration_eV": 0.28, "starts_tried": 12}, {"distance_Å": 1.3, "screening": 0.00393, "electrons": "31 σ, 33 π, 16 δ, 4 φ", "spin": 2, "S²": 2.01, "highest_filled_level_eV": -3.98, "dipole_D": 0.79, "spin_in_other_methods": {"LDA": 0, "ωB97M-V": 0, "CCSD(T)": 0}, "next_configuration_eV": 0.25, "starts_tried": 12}, {"distance_Å": 1.4, "screening": 0.00287, "electrons": "31 σ, 33 π, 16 δ, 4 φ", "spin": 2, "S²": 2.01, "highest_filled_level_eV": -3.93, "dipole_D": 0.88, "spin_in_other_methods": {"LDA": 0, "ωB97M-V": 0, "MP2": 0, "CCSD(T)": 0}, "next_configuration_eV": 0.18, "starts_tried": 12}, {"distance_Å": 1.5, "screening": 0.00209, "electrons": "31 σ, 33 π, 16 δ, 4 φ", "spin": 2, "S²": 2.01, "highest_filled_level_eV": -3.88, "dipole_D": 0.93, "spin_in_other_methods": {"LDA": 0, "PBE0": 0, "ωB97M-V": 0, "MP2": 0, "CCSD(T)": 0}, "next_configuration_eV": 0.08, "starts_tried": 12}, {"distance_Å": 1.6, "screening": 0.00151, "electrons": "32 σ, 32 π, 16 δ, 4 φ", "spin": 0, "S²": 0.0, "highest_filled_level_eV": -4.25, "dipole_D": 1.37, "spin_in_other_methods": {"Hartree–Fock": 2}, "next_configuration_eV": 0.04, "starts_tried": 11}, {"distance_Å": 1.8, "screening": 0.00072, "electrons": "32 σ, 32 π, 16 δ, 4 φ", "spin": 0, "S²": 0.0, "highest_filled_level_eV": -4.37, "dipole_D": 1.16, "next_configuration_eV": 0.32, "starts_tried": 11}, {"distance_Å": 2.0, "screening": 0.000288, "electrons": "32 σ, 32 π, 16 δ, 4 φ", "spin": 0, "S²": 0.0, "highest_filled_level_eV": -4.52, "dipole_D": 0.97, "next_configuration_eV": 0.63, "starts_tried": 8}, {"distance_Å": 2.2, "screening": 6.41e-05, "electrons": "32 σ, 32 π, 16 δ, 4 φ", "spin": 0, "S²": 0.0, "highest_filled_level_eV": -4.68, "dipole_D": 0.8, "next_configuration_eV": 0.93, "starts_tried": 8}, {"distance_Å": 2.4, "screening": -4.28e-05, "electrons": "32 σ, 32 π, 16 δ, 4 φ", "spin": 0, "S²": 0.0, "highest_filled_level_eV": -4.85, "dipole_D": 0.63, "starts_tried": 8}, {"distance_Å": 2.6, "screening": -8.61e-05, "electrons": "32 σ, 32 π, 16 δ, 4 φ", "spin": 0, "S²": 0.0, "highest_filled_level_eV": -5.02, "dipole_D": 0.48, "starts_tried": 7}]}, "convergence_with_the_basis": [{"distance_Å": 0.25, "r²SCAN_eV": {"double_zeta": 3175.7, "triple_zeta": 3161.6, "quadruple_zeta": 3159.7}, "triple_over_quadruple_in_%": 0.1}, {"distance_Å": 0.6, "r²SCAN_eV": {"double_zeta": 313.6, "triple_zeta": 310.1, "quadruple_zeta": 309.6}, "triple_over_quadruple_in_%": 0.2}, {"distance_Å": 1.1, "r²SCAN_eV": {"double_zeta": 31.76, "triple_zeta": 31.06, "quadruple_zeta": 30.95}, "triple_over_quadruple_in_%": 0.3}, {"distance_Å": 1.6, "r²SCAN_eV": {"double_zeta": 4.543, "triple_zeta": 4.35, "quadruple_zeta": 4.325}, "triple_over_quadruple_in_%": 0.6}], "against_VASP": {"about": "How close VASP's PAW files can come. These are other runs than those above: r²SCAN without spin and with Fermi smearing of 0.3 eV, for the pair and its atoms, so that both codes treat spin and occupations alike. The values are free energies. VASP had its PBE-made files, a cubic box of 11 Å and the stated cutoff. Its error is against PySCF with all electrons, and includes those of its frozen cores, its overlapping spheres, its cutoff and its box, and that of PySCF's basis. The box's reached 3.5% in tests with Cs, at 3 eV. VASP's error is given as a percentage only where the all-electron repulsion is over 3 eV. A null is a run that didn't converge or finish, as VASP's may not where its spheres overlap far.", "values": [{"distance_Å": 0.7, "all_electrons_eV": 190.2, "VASP_eV": {"Be and Hg at 400 eV": 118.4, "Be_sv and Hg at 400 eV": 203.1, "Be_sv_GW and Hg_sv_GW at 900 eV": 221.2}, "error_in_%": {"Be and Hg at 400 eV": -37.7, "Be_sv and Hg at 400 eV": 6.8, "Be_sv_GW and Hg_sv_GW at 900 eV": 16.3}}, {"distance_Å": 0.8, "all_electrons_eV": 117.9, "VASP_eV": {"Be and Hg at 400 eV": 82.23, "Be_sv and Hg at 400 eV": 132.3, "Be_sv_GW and Hg_sv_GW at 900 eV": 134.8}, "error_in_%": {"Be and Hg at 400 eV": -30.2, "Be_sv and Hg at 400 eV": 12.3, "Be_sv_GW and Hg_sv_GW at 900 eV": 14.4}}, {"distance_Å": 0.9, "all_electrons_eV": 73.78, "VASP_eV": {"Be and Hg at 400 eV": 57.94, "Be_sv and Hg at 400 eV": 85.66, "Be_sv_GW and Hg_sv_GW at 900 eV": 82.75}, "error_in_%": {"Be and Hg at 400 eV": -21.5, "Be_sv and Hg at 400 eV": 16.1, "Be_sv_GW and Hg_sv_GW at 900 eV": 12.2}}, {"distance_Å": 1.0, "all_electrons_eV": 47.25, "VASP_eV": {"Be and Hg at 400 eV": 40.98, "Be_sv and Hg at 400 eV": 54.87, "Be_sv_GW and Hg_sv_GW at 900 eV": 51.06}, "error_in_%": {"Be and Hg at 400 eV": -13.3, "Be_sv and Hg at 400 eV": 16.1, "Be_sv_GW and Hg_sv_GW at 900 eV": 8.1}}, {"distance_Å": 1.1, "all_electrons_eV": 30.93, "VASP_eV": {"Be and Hg at 400 eV": 28.88, "Be_sv and Hg at 400 eV": 35.09, "Be_sv_GW and Hg_sv_GW at 900 eV": 32.13}, "error_in_%": {"Be and Hg at 400 eV": -6.6, "Be_sv and Hg at 400 eV": 13.4, "Be_sv_GW and Hg_sv_GW at 900 eV": 3.9}}, {"distance_Å": 1.2, "all_electrons_eV": 20.57, "VASP_eV": {"Be and Hg at 400 eV": 20.19, "Be_sv and Hg at 400 eV": 22.62, "Be_sv_GW and Hg_sv_GW at 900 eV": 20.96}, "error_in_%": {"Be and Hg at 400 eV": -1.9, "Be_sv and Hg at 400 eV": 10.0, "Be_sv_GW and Hg_sv_GW at 900 eV": 1.9}}, {"distance_Å": 1.3, "all_electrons_eV": 13.81, "VASP_eV": {"Be and Hg at 400 eV": 13.97, "Be_sv and Hg at 400 eV": 14.8, "Be_sv_GW and Hg_sv_GW at 900 eV": 14.06}, "error_in_%": {"Be and Hg at 400 eV": 1.2, "Be_sv and Hg at 400 eV": 7.2, "Be_sv_GW and Hg_sv_GW at 900 eV": 1.8}}, {"distance_Å": 1.4, "all_electrons_eV": 9.285, "VASP_eV": {"Be and Hg at 400 eV": 9.556, "Be_sv and Hg at 400 eV": 9.812, "Be_sv_GW and Hg_sv_GW at 900 eV": 9.482}, "error_in_%": {"Be and Hg at 400 eV": 2.9, "Be_sv and Hg at 400 eV": 5.7, "Be_sv_GW and Hg_sv_GW at 900 eV": 2.1}}, {"distance_Å": 1.5, "all_electrons_eV": 6.218, "VASP_eV": {"Be and Hg at 400 eV": 6.453, "Be_sv and Hg at 400 eV": 6.537, "Be_sv_GW and Hg_sv_GW at 900 eV": 6.345}, "error_in_%": {"Be and Hg at 400 eV": 3.8, "Be_sv and Hg at 400 eV": 5.1, "Be_sv_GW and Hg_sv_GW at 900 eV": 2.1}}, {"distance_Å": 1.6, "all_electrons_eV": 4.121, "VASP_eV": {"Be and Hg at 400 eV": 4.291, "Be_sv and Hg at 400 eV": 4.34, "Be_sv_GW and Hg_sv_GW at 900 eV": 4.197}, "error_in_%": {"Be and Hg at 400 eV": 4.1, "Be_sv and Hg at 400 eV": 5.3, "Be_sv_GW and Hg_sv_GW at 900 eV": 1.8}}, {"distance_Å": 1.8, "all_electrons_eV": 1.702, "VASP_eV": {"Be and Hg at 400 eV": 1.784, "Be_sv and Hg at 400 eV": 1.799, "Be_sv_GW and Hg_sv_GW at 900 eV": 1.741}}]}, "run_times": ["a free atom's levels in PySCF, in r²SCAN and then Hartree–Fock, to choose its frozen core, 2 runs (1 atoms): 2 to 8 s each on 16 vCPUs (AMD EPYC).", "all-electron runs of a free atom in PySCF: a search of its configurations in r²SCAN, and then LDA, PBE0, ωB97M-V, Hartree–Fock, MP2 and CCSD(T), 2 runs (1 atoms): 6 to 48 s each on 16 vCPUs (Intel Xeon).", "all-electron runs of the pair at each distance in PySCF: a search of its configurations in r²SCAN, and then LDA, PBE0, ωB97M-V, Hartree–Fock, MP2 and CCSD(T) (2 atoms): 1,331 s on 32 vCPUs (AMD EPYC).", "a search of the pair's configurations, in all-electron Hartree–Fock in PySCF (2 atoms): 715 s on 16 vCPUs (AMD EPYC).", "all-electron r²SCAN single points without spin in PySCF, of the pair and its atoms (2 atoms): 96 s on 16 vCPUs (AMD EPYC)."]}